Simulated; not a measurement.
{"formula": "C10H2N4O8Pb3", "space_group": "C2/c", "property": "electric field gradients and quadrupole couplings", "method": {"name": "r²SCAN+rVV10", "program": "dft", "known_error": "In our tests on 74 crystals, 83 quadrupole couplings of various elements lay typically 10% from the measured ones, and within 25% four times in five, though small ones can be far off."}, "notes": ["The gradients are for atoms at rest. Vzz is the tensor's principal value of largest size. A coupling is the size of eQVzz/h, for the isotope's tabulated quadrupole moment Q (Stone, IAEA, INDC(NDS)-0833, 2021). A site's number counts its element's sites in the structure's order.", "Spin–orbit coupling is left out, which can move the gradients at and beside Pb. In our tests it moved some heavy elements' by next to nothing, and Bi's in Bi₂Se₃ by over half.", "We haven't compared a gradient at Pb1 and Pb2 with measurement, so the known error doesn't cover it.", "Our tests had no ²H, and no ¹⁴N in a molecule. Where water or a CH₃, NH₃ or NH₄ group turns, a measured coupling is an average, and can be far smaller.", "The remaining notes are on the crystal's structure and ground state.", "The gap in r²SCAN+rVV10 is typically 20 to 30% too narrow, by our tests."], "caution": "Some of these results are doubtful; see the notes after them.", "values": {"sites": {"Pb1": {"Vzz_1e21_V_per_m2": -36.7, "asymmetry": 0.63}, "Pb2": {"Vzz_1e21_V_per_m2": -17.1, "asymmetry": 0.37}, "C1": {"Vzz_1e21_V_per_m2": -2.01, "asymmetry": 0.61}, "C2": {"Vzz_1e21_V_per_m2": -1.44, "asymmetry": 0.07}, "C3": {"Vzz_1e21_V_per_m2": 3.47, "asymmetry": 0.26}, "C4": {"Vzz_1e21_V_per_m2": -1.35, "asymmetry": 0.21}, "C5": {"Vzz_1e21_V_per_m2": 3.41, "asymmetry": 0.36}, "O1": {"Vzz_1e21_V_per_m2": -10.4, "asymmetry": 0.92, "isotope": "17O", "quadrupole_coupling_size_MHz": 6.45, "highest_NQR_line_MHz": 1.73}, "O2": {"Vzz_1e21_V_per_m2": -13.0, "asymmetry": 0.51, "isotope": "17O", "quadrupole_coupling_size_MHz": 8.05, "highest_NQR_line_MHz": 2.31}, "O3": {"Vzz_1e21_V_per_m2": -12.7, "asymmetry": 0.47, "isotope": "17O", "quadrupole_coupling_size_MHz": 7.89, "highest_NQR_line_MHz": 2.28}, "O4": {"Vzz_1e21_V_per_m2": 9.82, "asymmetry": 0.8, "isotope": "17O", "quadrupole_coupling_size_MHz": 6.08, "highest_NQR_line_MHz": 1.66}, "N1": {"Vzz_1e21_V_per_m2": -4.39, "asymmetry": 0.57, "Vzz_axis": "at 51° to its shortest bond (to C)", "isotope": "14N", "quadrupole_coupling_size_MHz": 2.17, "highest_NQR_line_MHz": 1.94}, "N2": {"Vzz_1e21_V_per_m2": -5.87, "asymmetry": 0.23, "Vzz_axis": "at 50° to its shortest bond (to C)", "isotope": "14N", "quadrupole_coupling_size_MHz": 2.9, "highest_NQR_line_MHz": 2.35}, "H": {"Vzz_1e21_V_per_m2": 2.9, "asymmetry": 0.08, "isotope": "2H", "quadrupole_coupling_size_MHz": 0.201, "highest_NQR_line_MHz": 0.154}}}, "structure": {"cell": {"a": 22.564, "b": 4.704, "c": 14.423, "beta": 114.59}, "sites": [["Pb", "4e", 0, 0.0485, 0.25], ["Pb", "8f", 0.1975, 0.1206, 0.5986], ["C", "8f", 0.0805, 0.4923, 0.1512], ["C", "8f", 0.1094, 0.4582, 0.8138], ["C", "8f", 0.1114, 0.4522, 0.4135], ["C", "8f", 0.1455, 0.2713, 0.7823], ["C", "8f", 0.1953, 0.0523, 0.8346], ["O", "8f", 0.071, 0.2605, 0.4118], ["O", "8f", 0.1537, 0.448, 0.9952], ["O", "8f", 0.203, 0.0517, 0.4179], ["O", "8f", 0.2293, 0.0282, 0.2867], ["N", "8f", 0.0687, 0.3958, 0.2291], ["N", "8f", 0.1266, 0.3083, 0.6796], ["H", "8f", 0.0558, 0.4158, 0.0738]], "relaxed_in": "r²SCAN+rVV10", "starting_structure": "a measured one from the Crystallography Open Database"}, "ground_state": {"method": "r²SCAN+rVV10", "program": "dft", "energy_above_hull_meV_per_atom": 138, "magnetic_order": "none"}, "notes_on_the_results": {"notes": ["By Löwdin's projections, N1's p orbital along the axis of Vzz holds 1.45 electrons, and the two across it 1.24 each on average; N2's p orbital along the axis of Vzz holds 1.49 electrons, and the two across it 1.21 each on average. These counts move charge from anions to cations, so they compare only between sites with like neighbours, and to about 0.03 electron. In our tests such counts followed large changes of a gradient, but not always those of about 10%.", "Where the asymmetry is near 1, Vzz's sign and axis say little."]}, "run_times": {"this_property": ["r²SCAN+rVV10 single point with electric field gradients (54 atoms, 60 k-points): 31 s on 16 vCPUs (AMD EPYC).", "r²SCAN+rVV10 single point (54 atoms, 60 k-points): 44 s on 16 vCPUs (AMD EPYC).", "Together these used 20 vCPU-minutes."]}}